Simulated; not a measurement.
{"film": "amorphous Ga–Zn oxide (Ga:Zn = 1:2)", "defect": "two H in an oxygen vacancy", "method": "Plane-wave PAW DFT in VASP 6.6.1, with the potentials In_d, Ga_d_GW, Zn, O and H, at 450 eV, in a periodic amorphous cell of about 72 metal atoms, made self-consistent at the one k-point (¼, ¼, ¼). Each run begins with a rough one in PBEsol, which in a charged cell gives a BRMIX warning, as it starts from neutral atoms. Every run is a single point at a structure that r²SCAN relaxed in our DFT code, in a cell that a learned potential had quenched. A defect's structure is a minimum from a search about one site. It needn't be the lowest there, nor its charge the stable one. The cell has one defect for about 100 O, and a uniform background cancels any charge. Its O are matched to the perfect film's by the least movement, which also names any vacant site, and a distance from the defect is from the nearest of that site and its H. r²SCAN and LAK are meta-GGAs, and HSE06 is a screened hybrid. A shift is a core electron's binding energy, as XPS sees it, less its element's mean in the perfect cell. An initial-state shift has no hole, and is that of the depth of r²SCAN's 1s level, for the metals too. A shift with the hole comes from the cost in total energy of taking an electron from one atom's O 1s, In 3d, Ga 2p or Zn 2p shell and out of the cell, while the valence electrons relax, without spin, and the atoms and the other core electrons are held. That cost less the 1s level's depth is set against its mean over eight O, or two atoms of that metal, drawn at random from the perfect cell, and the difference is added to the initial-state shift. A defect's cell is aligned with the perfect one on the levels of the half of the atoms that lie furthest from the defect. The atoms described are any hydroxyl's O, the nearest metal to any H on metal and, where electrons are trapped, the nearby metal or pair of metals whose spheres gain most s electrons in r²SCAN. Beside an H, those must also match the metals that hold the electrons in our DFT code. If that leaves no O or no metal, the most changed one is added, which is that within 4 Å whose 1s level the defect moves most, up or down. In, Ga and Zn count as bonded to O within 2.65, 2.35 and 2.5 Å, and to H within 2.45, 2.2 and 2.25, and H to O within 1.3.", "film's_making": "The film is modelled by 7 cubic, periodic and stoichiometric cells of 156 atoms, with no surface and no hydrogen of their own. A learned potential cooled each from a melt, at 30 K/ps from 1,900 to 700 K, at no pressure. Most compositions were cooled more slowly, but those like this one then tend to crystallise. 1 more of this film's cells was dropped for beginning to crystallise. r²SCAN relaxed the cells to zero pressure, though a cube keeps a shear stress of about 1 GPa, and aged them: it put a vacancy (neutral, and +2) or a proton at each O, or a hydride beside each metal atom, relaxed, undid that and relaxed again, and kept any form that was over 0.04 eV lower with no O–O or metal–metal bond. A wider search can still find lower ones. A sputtered or ALD film isn't made so, and its structure may differ.", "known_errors": "An initial-state shift can have the wrong sign beside a defect: in our first 450 or so defects, r²SCAN's hole added 0.4 to 1.0 eV at a hydroxyl, and took 0.3 to 1.0 eV from a metal with trapped electrons, 0.2 ± 0.1 from a hydride's metal and 0.1 ± 0.2 from an O beside a vacancy. Beside a charged defect that was alone, with no free carriers, the shifts would be roughly 0.2 eV higher for each positive charge and lower for each negative one, which can be 100% of them, and that isn't added. The few drawn atoms leave the zero of the shifts with a hole unsure by about 0.04 eV, or 8% of a shift of 0.5 eV. In five defects' cells, a cutoff of 600 eV or four k-points moved r²SCAN's shifts by at most 0.01 eV, or 2% of their mean size. Between gases, such shifts were within about 5% of those of PySCF with all electrons, though each metal had only two or three gases. No larger cell was tried, and no second code has repeated a film.", "lab_check": "Against hydroxyls' measured O 1s shifts in eight crystalline hydroxides and oxyhydroxides, r²SCAN's were 14% (0.16 eV) off on average, mostly too small, which passes our bar of 25%. LAK's and HSE06's were 12% off. In amorphous InGaZnO₄, ZnGa₂O₄ and ZnAl₂O₄, seven separations of O 1s from a metal's line, less the same in that metal's own oxide, were 92% (0.23 eV) off in r²SCAN, which misses that bar, though the sources themselves scatter by 0.1 to 0.3 eV. The shifts of metal–metal bonds in GaSe and InSe had the right sign and were 33% too small, but are too few for a test. No shift at a vacancy or a hydride was checked.", "series": "XPS shifts: pairs of H in oxygen vacancies in amorphous Ga–Zn oxide (Ga:Zn = 1:2)", "cell": {"name": "cell 2, site 131", "atoms_with_no_defect": "Ga24 Zn48 O84", "side_Å": 12.45, "film's_density_g/cm³": 5.14}, "charge": "+2", "hydrogen_is": "one H on metal and a hydroxyl", "metals_about_the_vacant_site_in_the_perfect_film": "Ga2Zn", "atoms_within_4_Å_of_the_defect_or_described_below,_by_their_numbers_in_this_cell,_xyz_in_Å": "the vacant site: -0.06 0.02 -0.30; H 155: 0.00 0.00 0.00; H 156: -1.55 1.92 -1.39; O 122: -2.04 1.90 -0.49; O 76: -0.83 2.13 -2.79; Ga 23: -1.38 0.65 0.72; Ga 2: 1.70 0.40 0.24; Zn 37: -0.78 -1.76 -1.56; Zn 60: -1.73 3.97 0.00; Zn 58: -2.65 2.09 -3.66; O 115: 1.96 1.12 -1.43; Zn 42: -4.04 1.99 -0.79; Zn 41: 0.53 0.72 -2.85; O 84: -0.79 1.55 2.16; O 79: 2.49 -0.96 1.02; O 130: 1.17 -2.28 -1.46; O 110: -2.49 -0.71 1.20; O 137: -2.88 4.55 -1.44; O 141: -2.48 -0.93 -1.75; O 81: 1.96 2.05 1.01; Ga 9: 0.17 3.65 -3.20; O 134: -4.41 2.05 -2.69; O 104: -0.94 -3.04 0.03; O 94: 0.25 3.98 0.39; O 123: -0.18 -0.98 -3.46; Zn 26: -1.67 -2.39 1.80; Zn 59: 0.57 2.99 2.06; Ga 4: 0.85 -3.57 -0.17; Zn 53: 1.84 -1.87 2.59; O 107: -2.44 0.39 -4.64; Ga 12: -3.17 -0.82 -3.43; Ga 20: 1.95 3.23 -0.58; O 98: 0.41 -0.96 3.67; O 117: -2.91 3.74 1.68; Ga 1: -2.55 5.13 -3.21; O 140: 1.60 3.95 -2.18; O 78: -3.17 3.81 -4.33; O 91: -0.73 5.25 -3.18; O 143: -5.03 0.31 -0.54", "atoms": [{"line": "O 1s of atom 122", "is": "a hydroxyl's O", "neighbours_(and_how_many_O_each_metal_has)": "Ga at 1.87 Å (3 O), Zn at 2.03 Å (4 O), Zn at 2.15 Å (4 O); H at 1.020 Å", "from_the_defect_Å": 1.02, "in_the_perfect_film": "Ga at 1.79 Å (4 O), Zn at 1.87 Å (4 O), Zn at 1.93 Å (4 O)", "moved_from_there_Å": 0.29, "initial-state_shift_in_r²SCAN_eV": 1.62, "of_which_the_change_from_the_perfect_film_eV": 2.12, "shift_with_the_hole_eV": {"r²SCAN": 2.14, "LAK": 2.27, "HSE06": 2.21}}, {"line": "Ga 2p of atom 23", "is": "the nearest metal to an H on metal", "neighbours": "O at 1.80, 1.82 and 1.87 Å; H at 1.69 Å; nearest metal Zn at 3.08 Å", "from_the_defect_Å": 1.69, "in_the_perfect_film": "O at 1.79, 1.85, 1.85 and 1.86 Å; nearest metal Zn at 3.07 Å", "moved_from_there_Å": 0.15, "initial-state_shift_in_r²SCAN_eV": 1.15, "of_which_the_change_from_the_perfect_film_eV": 1.39, "shift_with_the_hole_eV": {"r²SCAN": 0.94, "LAK": 0.97, "HSE06": 1.04}}], "other_atoms_within_4_Å": {"columns": "the atom (and its neighbours), its distance from the defect in Å, its initial-state shift in r²SCAN, and the change in that from the perfect film, in eV", "rows": ["O 76 (GaZn2) 1.59 0.53 0.80", "Ga 2 (3 O and 1 H, was 4 O) 1.76 0.95 0.76", "Zn 37 (4 O, was 5 O) 2.30 1.03 1.03", "Zn 60 (4 O) 2.48 0.53 0.56", "Zn 58 (4 O) 2.53 0.10 0.29", "O 115 (Ga3Zn) 2.56 0.95 0.31", "Zn 42 (4 O) 2.57 0.07 0.58", "Zn 41 (4 O) 2.70 0.57 0.51", "O 84 (Ga2Zn2) 2.78 0.29 0.28", "O 79 (GaZn2) 2.85 0.17 0.29", "O 130 (GaZn3) 2.85 0.23 0.31", "O 110 (GaZn3) 2.85 0.93 0.44", "O 137 (GaZn2) 2.95 -0.32 0.21", "O 141 (GaZn2) 2.98 0.45 0.52", "O 81 (Ga2Zn2) 3.01 0.53 0.32", "Ga 9 (4 O) 3.04 -0.12 0.35", "O 134 (Zn4) 3.15 -0.34 0.14", "O 104 (Ga2Zn2) 3.18 0.40 0.15", "O 94 (GaZn3) 3.26 0.65 0.24", "O 123 (Zn4) 3.31 0.49 0.40", "Zn 26 (4 O) 3.42 0.34 0.07", "Zn 59 (4 O) 3.67 0.40 0.18", "Ga 4 (4 O) 3.68 0.32 0.11", "Zn 53 (4 O) 3.69 0.20 0.02", "O 107 (GaZn3) 3.71 0.72 0.22", "Ga 12 (4 O) 3.78 0.55 0.20", "Ga 20 (5 O) 3.80 0.30 0.16", "O 98 (Ga2Zn) 3.82 0.45 0.06", "O 117 (Zn4) 3.82 0.25 0.31", "Ga 1 (4 O) 3.83 -0.20 0.15", "O 140 (Ga2) 3.83 -0.76 0.13", "O 78 (GaZn3) 3.86 -0.31 0.13", "O 91 (Ga2Zn) 3.87 -0.01 0.15", "O 143 (Zn4) 3.93 -0.29 0.11"]}, "initial-state_shifts_in_r²SCAN_of_the_cell's_82_O_other_than_a_hydroxyl's": {"mean_change_from_the_perfect_film_of_the_20_within_4_Å_eV": 0.28, "greatest_eV": {"here": 0.95, "at_the_same_sites_in_the_perfect_film": 0.9}, "number_over_+0.8_eV": {"here": 5, "at_the_same_sites_in_the_perfect_film": 3}}, "rough_addition_to_the_shifts_beside_the_defect_if_it_were_alone,_with_no_background_or_free_carriers,_as_a_point_charge_in_the_film's_calculated_static_permittivity_eV": 0.51, "mean_seconds_for_one_hole_on_16_vCPUs,_with_the_last_two_starting_from_r²SCAN's_orbitals": {"the start in PBEsol": 196, "r²SCAN": 256, "LAK": 291, "HSE06": 2027}, "run_times": ["r²SCAN ground state, with core levels and field gradients, in VASP, 2 runs (156 to 157 atoms): 499 to 802 s each on 16 vCPUs (AMD EPYC, Intel Xeon).", "single points with a core hole in r²SCAN, then LAK, then HSE06, in VASP, 2 runs (157 atoms): 1,865 to 3,679 s each on 16 vCPUs (AMD EPYC, Intel Xeon).", "LAK ground state, with core levels and field gradients, in VASP (157 atoms): 469 s on 16 vCPUs (Intel Xeon).", "HSE06 ground state, with core levels and field gradients, in VASP (157 atoms): 2,855 s on 16 vCPUs (AMD EPYC)."]}